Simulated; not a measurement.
{"formula": "GaRuO4", "space_group": "P2_1/c", "property": "electronic permittivity and Born charges", "method": {"name": "HSE06 perturbation theory, with the ions held, on the structure from r²SCAN, in its magnetic order", "program": "dft", "known_error": "In our tests of HSE06 on 15 magnetic insulators, beside four in which it gave no value or didn't finish, the electronic permittivity was typically 6% from the measured one, and no crystal's mean error was much over 10%, except in two compounds of Eu, whose values were 20 and 51% too high, but no tested crystal had a moment on a 4d or 5d metal."}, "notes": ["The structure's stability wasn't tested in HSE06.", "The remaining notes are on the crystal's structure and ground state.", "r²SCAN can choose the wrong magnetic order, or give one to a crystal that really has none."], "caution": "Some of these results are doubtful; see the notes after them.", "values": {"electronic_permittivity": null, "refractive_index": null, "principal_refractive_indices": null, "birefringence": null, "reflectance_below_the_gap": null, "electronic_polarisability_Å3_per_formula_unit": null, "electronic_permittivity_tensor": null, "born_charges_e": null}, "structure": {"cell": {"a": 5.458, "b": 4.538, "c": 5.451, "beta": 113.33}, "sites": [["Ga", "2a", 0, 0, 0], ["Ru", "2d", 0.5, 0, 0.5], ["O", "4e", 0.1586, 0.193, 0.3537], ["O", "4e", 0.3502, 0.7015, 0.6594]], "relaxed_in": "r²SCAN", "starting_structure": "a calculated one from the Alexandria database"}, "ground_state": {"method": "r²SCAN", "program": "dft", "energy_above_hull_meV_per_atom": 5, "magnetic_order": "antiferromagnetic"}, "notes_on_the_results": {"notes": ["The numbers that follow are only as calculated, and are too unsure to count as results. The response to a field didn't converge with the k-points of our usual mesh, and a run on a finer one gave no result.", "Electronic permittivity ε∞, with the ions held: 7.77 along b, and from 7.09 to 8.84 in the plane of a and c, with a mean of 7.90. Well below the gap and above the vibrations, the mean gives a refractive index of 2.811, and the birefringence is 0.310.", "Born charges in e, as means over directions: Ga +3.97 (principal values +1.90, +4.22 and +5.79), Ru +7.33 (principal values +5.74, +7.55 and +8.69), O1 −2.60 (principal values −4.36, −2.25 and −1.18), O2 −3.05 (principal values −5.87, −2.06 and −1.22).", "Where the gap without exact exchange is narrow or closed, as it is here, HSE06's electronic permittivity can be far off.", "The remaining notes are on the crystal's structure and ground state.", "Without a U, the gap in r²SCAN of a compound with moments on an open d shell can be several times too narrow.", "The ground state leaves out spin–orbit coupling, which is strong on Ru, and can change or remove the moments, and with them the order and any gap."]}, "run_times": {"this_property": ["HSE06 single point (24 atoms, 36 k-points, spin-polarised): 7.0 min on 16 vCPUs (AMD EPYC).", "HSE06 DFPT permittivity and Born charges with their ground state (24 atoms, 36 k-points, spin-polarised): 49 min on 32 vCPUs (AMD EPYC).", "PBEsol+U single point (24 atoms, 50 k-points, spin-polarised): 27 s on 4 vCPUs (AMD EPYC).", "PBEsol+U single point (24 atoms, 168 k-points, spin-polarised): 28 s on 16 vCPUs (AMD EPYC).", "PBEsol+U single point with band energies, 2 runs (24 atoms, 168 k-points, spin-polarised): 40 s (bands at 55 k-points) and 48 s (bands at 153 k-points) on 16 vCPUs (AMD EPYC).", "HSE06 DFPT permittivity and Born charges with their ground state, unfinished (24 atoms, 150 k-points, spin-polarised): 14 h on 32 vCPUs (AMD EPYC).", "Together these used 484 vCPU-hours."]}}